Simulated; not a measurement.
{"material": "amorphous SiO₂/largely crystalline HfO₂ with an oxide layer of 75% B and 25% In", "family": "dipole layers between amorphous silica and largely crystalline hafnia", "design": {"dopant": "B", "codopant": "In", "share": 25}, "added_cations_1e14_per_cm2": {"B": 5.44, "In": 1.81}, "method": "Learned potentials made this structure. NEP89 quenched the two films, and PET-MAD relaxed them, and then, with every mass set to 25 u, melted the middle of the stack at 5000 K, held it at 3200 K for 4.5 ps, cooled it to 1400 K in 9 ps and then to 100 K, and relaxed it. r²SCAN at 500 eV (PAW, Γ point, dipole correction) then relaxed it for up to 12 steps, towards 0.12 eV/Å. Atoms tagged 0 stayed where the potentials put them, and those tagged 2 moved as one body. The undoped stacks' and crystalline oxides' values were calculated beforehand in the DFT code, with the same PAW files. A threshold shift is the vacuum step of a blank, which is the same stack with a layer of HfO₂, less this stack's.", "check_against_measurements": "This method missed its check: for six elements, differences between mean shifts were 0.32 V off, where 0.25 was allowed and predicting no change gives 0.44. That supports a large change's direction, and not its size. The other quantities are unchecked. No measured shift was compared for B. No measured shift was compared for In.", "limits": "There is no silicon channel, gate metal or fixed charge, and the layer was put at the interface by hand. The potentials have no explicit long-range electrostatics. PET-MAD's energies favour large dipoles more than r²SCAN's do, so it probably exaggerates differences between layers. The slab's free faces can set its gap. The melt's height is fixed by an assumed volume for each oxide, which the added thickness mostly repeats.", "note": "This is one small glass. Its step scatters from glass to glass by 0.6 to 1.2 V, depending on the layer, so only the mean of many is a prediction. A state's shares are as the DFT code divides it among the atoms, and another division would give other shares.", "zero_of_the_shifts": "The blank only adds HfO₂ to HfO₂, which should shift nothing, yet its vacuum step lies 0.26 ± 0.05 V from that of the stack with no layer, for an unknown cause. So the zero of these shifts is unsure by about that much, and those from the blank were mostly more negative than the measured ones. This layer's mean shift is negative from the blank and positive from the stack with no layer, so the calculation doesn't show which way it moves a threshold.", "threshold_shift_of_all_cells_V": {"mean": -0.153, "standard_error": 0.076, "cells": 126, "mean_from_the_stack_with_no_layer": 0.111}, "r2SCAN": {"vacuum_step_hafnia_less_silica_eV": -2.834, "slab_gap_eV": 2.191, "highest_filled_state_shares": {"O": 0.94, "Si": 0.02, "Hf": 0.0, "B": 0.02, "In": 0.02}, "lowest_empty_state_shares": {"O": 0.48, "Si": 0.01, "Hf": 0.04, "B": 0.02, "In": 0.45}, "threshold_shift_V": 0.928, "largest_force_left_eV_per_angstrom": 0.046, "dopants": {"B": {"effective_coordination_number": 2.98, "oxygen_bond_angstrom": 1.368, "share_of_its_oxygens_on_Si": 0.28, "share_of_its_oxygens_on_Hf": 0.67}, "In": {"effective_coordination_number": 3.81, "oxygen_bond_angstrom": 2.082, "share_of_its_oxygens_on_Si": 0.43, "share_of_its_oxygens_on_Hf": 0.57}}, "Si_O_Si_bridges": 43, "oxygens_on_one_Si": 10, "O_O_bonds": 0}, "structure_from_the_learned_potentials": {"cell_angstrom": [10.5, 10.5, 29.0], "elements": "O O O O O Si O Si O O O O Si O Si O Si O Si O O O O Si O Si Si Si O Si O O O Si O Si Si O Si Si O O Si O O Si O Si O O O O O O O Si Si O O O O Si O O O O O O Si O O Si O Hf O O O O Hf Hf O O Hf O O Hf O O Hf O Hf O O O O O Hf O Hf O O O O O O O Hf O O O Hf Hf Hf O O Hf O Hf Hf O O O Hf Hf Hf O O O O O O Hf Hf Hf O O Hf O O O O O O Hf B In B O O B O O O O B O B B O O O O In O", "tags": "00010111010101100110000000010110111000000010110111001100010111111011110112222121121122112121222212112222122121122112121222111122211211121111121211111111111111111111", "positions_angstrom": [[1.98, 3.914, 8.062], [7.871, 2.614, 8.18], [5.545, 5.747, 6.684], [3.834, 7.174, 11.809], [4.013, 0.08, 6.104], [2.058, 1.849, 11.862], [5.521, 5.731, 10.393], [0.83, 4.649, 11.79], [9.98, 6.447, 5.302], [1.886, 2.627, 15.232], [4.756, 4.007, 8.452], [6.04, 0.8, 11.11], [0.583, 4.335, 8.792], [7.441, 9.847, 9.548], [2.964, 8.539, 11.942], [0.914, 9.46, 9.041], [7.845, 2.907, 6.565], [9.882, 2.662, 14.647], [2.106, 10.408, 9.642], [8.814, 4.104, 6.044], [8.344, 1.584, 5.729], [6.611, 7.559, 8.361], [1.002, 4.284, 5.648], [5.262, 9.753, 6.72], [1.362, 9.98, 6.528], [8.335, 0.04, 6.252], [10.143, 5.045, 6.142], [0.738, 1.759, 14.544], [5.351, 8.254, 6.096], [6.564, 2.8, 14.494], [1.12, 1.307, 13.061], [2.798, 0.661, 8.355], [9.945, 4.143, 12.498], [7.574, 0.275, 10.9], [3.337, 7.598, 14.909], [9.176, 7.733, 5.94], [5.084, 4.227, 6.882], [10.095, 8.07, 7.237], [2.203, 3.553, 6.474], [0.196, 9.522, 7.593], [6.27, 3.27, 6.314], [4.989, 9.603, 8.307], [5.135, 1.896, 11.854], [9.394, 0.018, 7.507], [8.538, 1.57, 10.55], [5.774, 4.225, 9.871], [2.123, 1.965, 6.169], [5.41, 6.987, 11.423], [8.975, 8.266, 14.858], [7.115, 2.624, 17.678], [6.756, 10.362, 6.591], [8.835, 9.25, 5.323], [3.604, 1.464, 12.065], [5.674, 8.375, 10.624], [10.26, 2.956, 8.964], [2.582, 0.539, 6.756], [6.294, 7.138, 6.814], [3.034, 9.476, 10.599], [7.734, 7.048, 6.133], [5.763, 2.071, 13.338], [7.453, 3.988, 10.022], [9.282, 4.05, 13.98], [7.7, 3.733, 13.849], [1.35, 5.961, 12.557], [1.515, 1.121, 10.534], [10.331, 5.324, 7.745], [5.115, 3.233, 10.959], [0.659, 5.056, 10.224], [8.619, 2.838, 9.546], [6.475, 6.95, 12.631], [3.7, 4.014, 6.066], [6.172, 8.884, 9.206], [5.287, 2.265, 20.104], [1.738, 7.522, 22.17], [5.236, 0.839, 23.698], [10.488, 1.152, 21.872], [5.235, 3.646, 23.636], [1.677, 1.798, 20.076], [8.739, 2.272, 22.165], [3.57, 1.336, 19.52], [8.588, 0.24, 19.626], [1.736, 0.839, 23.693], [5.985, 6.489, 18.219], [7.875, 6.658, 17.097], [5.239, 8.899, 23.644], [5.239, 7.523, 22.174], [5.58, 3.666, 15.419], [8.596, 7.941, 20.094], [3.489, 10.188, 23.269], [1.12, 5.454, 16.386], [10.49, 10.19, 23.268], [8.817, 2.775, 19.99], [3.487, 1.154, 21.878], [8.738, 6.087, 23.695], [5.233, 6.086, 23.698], [6.992, 8.931, 21.693], [1.746, 10.114, 16.845], [10.488, 6.406, 21.876], [10.008, 6.681, 16.328], [5.434, 7.523, 20.025], [1.736, 6.086, 23.691], [3.487, 6.406, 21.875], [1.734, 3.646, 23.63], [6.987, 6.407, 21.882], [5.273, 5.806, 16.468], [3.481, 3.676, 21.68], [10.485, 4.935, 23.26], [4.11, 7.518, 17.894], [10.487, 8.926, 21.69], [7.796, 5.145, 19.263], [10.302, 1.435, 18.948], [3.484, 4.936, 23.262], [5.236, 2.272, 22.169], [8.868, 1.12, 17.116], [0.44, 10.032, 18.593], [6.989, 10.189, 23.274], [0.127, 3.586, 18.349], [1.736, 2.271, 22.162], [2.903, 6.567, 16.504], [1.741, 8.897, 23.639], [8.736, 3.648, 23.634], [10.483, 3.677, 21.677], [1.842, 3.557, 16.983], [7.099, 9.555, 19.786], [10.428, 8.284, 19.349], [9.448, 5.357, 14.931], [6.986, 3.68, 21.683], [6.988, 1.157, 21.884], [8.739, 8.898, 23.647], [10.256, 6.362, 18.551], [3.605, 2.933, 18.209], [6.986, 4.937, 23.267], [6.861, 3.371, 19.484], [3.733, 8.603, 19.53], [9.204, 8.561, 17.421], [8.742, 0.84, 23.695], [9.751, 4.733, 19.651], [1.283, 1.575, 17.477], [2.874, 5.095, 18.3], [5.117, 10.197, 19.8], [1.233, 8.041, 16.755], [3.496, 8.93, 21.688], [1.828, 7.85, 20.011], [8.739, 7.525, 22.175], [3.363, 8.927, 14.56], [8.192, 8.039, 12.833], [0.637, 7.136, 12.308], [3.494, 9.338, 13.264], [9.813, 7.074, 12.158], [3.901, 4.272, 18.571], [0.444, 0.301, 15.305], [8.11, 9.994, 12.198], [6.847, 8.552, 17.96], [3.187, 9.866, 15.554], [4.792, 4.669, 15.848], [1.378, 8.28, 12.193], [7.74, 1.844, 16.783], [7.982, 7.949, 17.474], [1.917, 3.457, 11.82], [5.178, 4.677, 18.949], [3.429, 4.632, 15.798], [3.083, 10.212, 18.424], [9.05, 10.082, 15.713], [7.266, 1.641, 15.485]]}, "structure_after_r2SCAN": {"cell_angstrom": [10.5, 10.5, 29.0], "elements": "O O O O O Si O Si O O O O Si O Si O Si O Si O O O O Si O Si Si Si O Si O O O Si O Si Si O Si Si O O Si O O Si O Si O O O O O O O Si Si O O O O Si O O O O O O Si O O Si O Hf O O O O Hf Hf O O Hf O O Hf O O Hf O Hf O O O O O Hf O Hf O O O O O O O Hf O O O Hf Hf Hf O O Hf O Hf Hf O O O Hf Hf Hf O O O O O O Hf Hf Hf O O Hf O O O O O O Hf B In B O O B O O O O B O B B O O O O In O", "tags": "00010111010101100110000000010110111000000010110111001100010111111011110112222121121122112121222212112222122121122112121222111122211211121111121211111111111111111111", "positions_angstrom": [[1.98, 3.914, 8.062], [7.871, 2.614, 8.18], [5.545, 5.747, 6.684], [3.816, 7.209, 11.795], [4.013, 0.08, 6.104], [1.969, 1.899, 11.781], [5.487, 5.748, 10.364], [0.776, 4.717, 11.755], [9.98, 6.447, 5.302], [1.797, 2.67, 15.09], [4.756, 4.007, 8.452], [5.993, 0.827, 11.116], [0.583, 4.335, 8.792], [7.424, 9.875, 9.57], [2.972, 8.591, 11.906], [0.914, 9.46, 9.041], [7.845, 2.907, 6.565], [9.785, 2.782, 14.575], [2.085, 10.427, 9.621], [8.814, 4.104, 6.044], [8.344, 1.584, 5.729], [6.611, 7.559, 8.361], [1.002, 4.284, 5.648], [5.262, 9.753, 6.72], [1.362, 9.98, 6.528], [8.335, 0.04, 6.252], [10.143, 5.045, 6.142], [0.611, 1.844, 14.414], [5.351, 8.254, 6.096], [6.434, 2.876, 14.397], [0.983, 1.359, 12.945], [2.798, 0.661, 8.355], [9.857, 4.229, 12.411], [7.534, 0.325, 10.905], [3.209, 7.724, 14.808], [9.176, 7.733, 5.94], [5.084, 4.227, 6.882], [10.095, 8.07, 7.237], [2.203, 3.553, 6.474], [0.196, 9.522, 7.593], [6.27, 3.27, 6.314], [4.989, 9.603, 8.307], [5.047, 1.92, 11.807], [9.394, 0.018, 7.507], [8.501, 1.615, 10.571], [5.765, 4.243, 9.85], [2.123, 1.965, 6.169], [5.384, 6.991, 11.396], [8.906, 8.329, 14.729], [6.959, 2.692, 17.559], [6.756, 10.362, 6.591], [8.835, 9.25, 5.323], [3.51, 1.503, 11.978], [5.688, 8.385, 10.626], [10.26, 2.956, 8.964], [2.582, 0.539, 6.756], [6.294, 7.138, 6.814], [3.036, 9.512, 10.565], [7.734, 7.048, 6.133], [5.577, 2.102, 13.327], [7.443, 4.023, 10.003], [9.147, 4.133, 13.864], [7.583, 3.747, 13.699], [1.297, 6.013, 12.552], [1.446, 1.147, 10.466], [10.331, 5.324, 7.745], [5.097, 3.27, 10.95], [0.645, 5.113, 10.194], [8.609, 2.864, 9.541], [6.444, 6.929, 12.612], [3.7, 4.014, 6.066], [6.176, 8.89, 9.197], [5.075, 2.406, 19.939], [1.526, 7.659, 22.0], [5.023, 0.976, 23.528], [10.275, 1.289, 21.702], [5.022, 3.783, 23.466], [1.483, 1.949, 19.92], [8.526, 2.409, 21.996], [3.361, 1.467, 19.339], [8.381, 0.343, 19.472], [1.523, 0.976, 23.523], [5.802, 6.625, 18.044], [7.688, 6.798, 16.927], [5.027, 9.036, 23.474], [5.026, 7.66, 22.005], [5.511, 3.801, 15.33], [8.383, 8.054, 19.922], [3.276, 10.324, 23.1], [0.952, 5.557, 16.198], [10.277, 10.326, 23.098], [8.613, 2.897, 19.837], [3.275, 1.29, 21.708], [8.526, 6.223, 23.526], [5.02, 6.222, 23.528], [6.779, 9.068, 21.523], [1.55, 10.212, 16.693], [10.275, 6.542, 21.706], [9.828, 6.814, 16.15], [5.243, 7.662, 19.863], [1.524, 6.222, 23.521], [3.275, 6.543, 21.706], [1.522, 3.783, 23.461], [6.774, 6.544, 21.713], [5.097, 5.948, 16.299], [3.268, 3.812, 21.511], [10.272, 5.072, 23.09], [3.922, 7.635, 17.742], [10.275, 9.063, 21.52], [7.598, 5.262, 19.077], [10.095, 1.551, 18.777], [3.271, 5.073, 23.092], [5.024, 2.408, 21.999], [8.739, 1.209, 16.983], [0.257, 10.163, 18.458], [6.776, 10.326, 23.104], [-0.083, 3.701, 18.168], [1.524, 2.408, 21.992], [2.733, 6.657, 16.35], [1.528, 9.034, 23.469], [8.524, 3.784, 23.464], [10.27, 3.814, 21.507], [1.66, 3.658, 16.798], [6.883, 9.67, 19.608], [10.214, 8.413, 19.174], [9.247, 5.447, 14.803], [6.773, 3.817, 21.513], [6.775, 1.294, 21.714], [8.527, 9.035, 23.478], [10.059, 6.477, 18.38], [3.42, 3.054, 18.037], [6.773, 5.073, 23.097], [6.659, 3.497, 19.323], [3.522, 8.724, 19.358], [9.011, 8.707, 17.26], [8.53, 0.977, 23.525], [9.558, 4.853, 19.46], [1.108, 1.692, 17.334], [2.682, 5.214, 18.146], [4.914, 10.322, 19.627], [1.063, 8.152, 16.624], [3.284, 9.066, 21.518], [1.613, 7.981, 19.85], [8.526, 7.662, 22.006], [3.278, 9.054, 14.472], [8.136, 8.052, 12.713], [0.623, 7.209, 12.268], [3.527, 9.443, 13.189], [9.804, 7.177, 12.056], [3.712, 4.391, 18.396], [0.263, 0.397, 15.172], [8.055, 10.054, 12.23], [6.648, 8.685, 17.778], [3.031, 9.992, 15.448], [4.66, 4.777, 15.7], [1.394, 8.336, 12.202], [7.606, 1.92, 16.676], [7.793, 8.091, 17.301], [1.84, 3.506, 11.798], [4.992, 4.8, 18.758], [3.298, 4.702, 15.658], [2.868, 10.325, 18.284], [8.834, 10.222, 15.452], [7.141, 1.705, 15.377]]}, "run_times": ["melt and quench of 2 cells with the learned potential PET-MAD, 64 runs (164 atoms): 2,029 to 5,369 s each on 4 vCPUs (AMD EPYC, Intel Xeon).", "r²SCAN relaxation, 127 runs (164 atoms): 110 to 740 s each on 16 vCPUs (AMD EPYC, Intel Xeon).", "HSE06 single point, 4 runs (164 atoms): 589 to 679 s each on 16 vCPUs (AMD EPYC)."]}